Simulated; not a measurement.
{"material": "amorphous Si₀.₉La₀.₁O₁.₆₇N₀.₁₉ on GaN", "family": "amorphous insulators on GaN and silicon carbide", "design": {"channel": "GaN", "host": "Si", "guest": "La", "share": 0.1, "nitrogen": 0.1}, "what": "one periodic stack of amorphous Si₀.₉La₀.₁O₁.₆₇N₀.₁₉ and GaN(0001), with two interfaces", "formula": "Ga120La4H18N128O79Si38", "method": "Quenched from the melt with the learned potential PET-MAD, and partly relaxed in r²SCAN with the channel's inner planes held. The barriers use this stack's line-up, HSE06 edges for the channel, and dielectric-dependent PBE0 edges for the vibrating glass. The channel is two mirrored halves, whose backs are capped with hydrogen and face each other across a gap.", "check_against_measurements": {"summary": "Barriers for holes were compared with 18 photoemission values from three groups, mostly of simple oxides on GaN. A change of insulator within one group's values was 0.63 eV off, against 1.03 eV for predicting no change, but among the metal oxides alone it was hardly better than predicting no change. Barriers for electrons failed the same check (1.6 eV off, no better than no change), and oxynitrides, the interface's own dipole and the other properties are unchecked.", "properties": {"barrier for holes": {"bar": "missed, with an error in a change of 0.63 eV, where 0.5 was allowed and predicting no change gives 1.03", "least_change_taken_as_resolved": "0.65 eV"}}, "failed": {"barrier for electrons": "an error in a change of 1.63 eV, against a bar of 0.50 and 1.60 for predicting no change"}}, "known_limit": "Against 12 measured cases on GaN and SiC, ten of this method's conduction edges were within about 0.8 eV, as often high as low. MgO's was about 3 eV too low, and that of an oxide of Al and Ti 1.5 eV too high. So a change in the barrier for electrons between insulators was no better than predicting none.", "caveats": ["By our own rule, a cell is partly crystallised if its cations' strongest Bragg peak is over half a perfect crystal's. Glassy ones have 0.15 to 0.4 of it, and some lie between.", "The hybrid's gaps of these glasses can miss those of real films by about 2 eV either way. Silica's is 9.9 eV against a measured 8.9 (Afanas'ev and Stesmans, 2000), and MgO's barriers on GaN are 2.3 eV for holes and 0.1 for electrons, against a measured 1.2 and 2.8 (Supardan and colleagues, 2019)."], "against_photoemission": "This very pair wasn't compared. In the check's SiO₂ on GaN, the barrier for holes is within 0.1 eV of the median of 2 series of measurements (whose values span 1.2 eV). Nitrogen moves the valence edge, and this design may miss by another amount.", "quench_ps": 13.8, "partly_crystallised": false, "strongest_bragg_peak_of_the_cations": 0.241, "barriers_ev": {"electrons": 2.837, "holes": 1.509}, "r2scan_gap_at_one_k_point_ev": 2.094, "largest_force_left_ev_angstrom": 0.081, "structure_from_learned_potential": {"lattice_angstrom": [[9.567, 5.524, 0.0], [-9.567, 5.524, 0.0], [0.0, 0.0, 46.207]], "sites_fractional": [["Ga", 0.0085, 0.496, 0.6082], ["Ga", 0.1665, 0.8343, 0.6077], ["Ga", 0.0002, 0.9999, 0.6045], ["Ga", 0.1704, 0.3342, 0.6087], ["Ga", 0.335, 0.6674, 0.6066], ["Ga", 0.3333, 0.1695, 0.6054], ["Ga", 0.4997, 0.5058, 0.608], ["Ga", 0.6668, 0.8381, 0.61], ["Ga", 0.4958, 0.9995, 0.6045], ["Ga", 0.6774, 0.342, 0.6077], ["Ga", 0.8301, 0.6727, 0.6063], ["Ga", 0.8296, 0.1563, 0.602], ["N", 0.1678, 0.6686, 0.594], ["N", 0.3321, 0.0023, 0.5927], ["N", 0.1683, 0.1672, 0.592], ["N", 0.3319, 0.5002, 0.593], ["N", 0.5016, 0.8373, 0.5928], ["N", 0.5052, 0.3366, 0.5952], ["N", 0.6623, 0.6713, 0.5924], ["N", 0.8308, 0.9941, 0.5909], ["N", 0.6663, 0.1678, 0.594], ["N", 0.8439, 0.5085, 0.594], ["N", 0.0032, 0.8341, 0.5929], ["N", 0.9976, 0.3245, 0.5932], ["Ga", 0.1672, 0.6672, 0.5514], ["Ga", 0.3324, 0.9999, 0.5505], ["Ga", 0.1667, 0.1672, 0.5505], ["Ga", 0.3335, 0.5, 0.5512], ["Ga", 0.5012, 0.8331, 0.551], ["Ga", 0.501, 0.3347, 0.5516], ["Ga", 0.6656, 0.6679, 0.5511], ["Ga", 0.8322, 0.9976, 0.5497], ["Ga", 0.6661, 0.1671, 0.5505], ["Ga", 0.8357, 0.5022, 0.5514], ["Ga", 0.0006, 0.8331, 0.5509], ["Ga", 0.0012, 0.333, 0.5506], ["N", 0.0, 0.5, 0.5372], ["N", 0.1667, 0.8333, 0.5372], ["N", 0.0, 0.0, 0.5372], ["N", 0.1667, 0.3333, 0.5372], ["N", 0.3333, 0.6667, 0.5372], ["N", 0.3333, 0.1667, 0.5372], ["N", 0.5, 0.5, 0.5372], ["N", 0.6667, 0.8333, 0.5372], ["N", 0.5, 0.0, 0.5372], ["N", 0.6667, 0.3333, 0.5372], ["N", 0.8333, 0.6667, 0.5372], ["N", 0.8333, 0.1667, 0.5372], ["Ga", 0.0, 0.5, 0.4948], ["Ga", 0.1667, 0.8333, 0.4948], ["Ga", 0.0, 0.0, 0.4948], ["Ga", 0.1667, 0.3333, 0.4948], ["Ga", 0.3333, 0.6667, 0.4948], ["Ga", 0.3333, 0.1667, 0.4948], ["Ga", 0.5, 0.5, 0.4948], ["Ga", 0.6667, 0.8333, 0.4948], ["Ga", 0.5, 0.0, 0.4948], ["Ga", 0.6667, 0.3333, 0.4948], ["Ga", 0.8333, 0.6667, 0.4948], ["Ga", 0.8333, 0.1667, 0.4948], ["N", 0.1667, 0.6667, 0.4809], ["N", 0.3333, 1.0, 0.4809], ["N", 0.1667, 0.1667, 0.4809], ["N", 0.3333, 0.5, 0.4809], ["N", 0.5, 0.8333, 0.4809], ["N", 0.5, 0.3333, 0.4809], ["N", 0.6667, 0.6667, 0.4809], ["N", 0.8333, 1.0, 0.4809], ["N", 0.6667, 0.1667, 0.4809], ["N", 0.8333, 0.5, 0.4809], ["N", 0.0, 0.8333, 0.4809], ["N", 1.0, 0.3333, 0.4809], ["Ga", 0.1667, 0.6667, 0.4386], ["Ga", 0.3333, 1.0, 0.4386], ["Ga", 0.1667, 0.1667, 0.4386], ["Ga", 0.3333, 0.5, 0.4386], ["Ga", 0.5, 0.8333, 0.4386], ["Ga", 0.5, 0.3333, 0.4386], ["Ga", 0.6667, 0.6667, 0.4386], ["Ga", 0.8333, 1.0, 0.4386], ["Ga", 0.6667, 0.1667, 0.4386], ["Ga", 0.8333, 0.5, 0.4386], ["Ga", 0.0, 0.8333, 0.4386], ["Ga", 1.0, 0.3333, 0.4386], ["N", 0.0, 0.5, 0.4247], ["N", 0.1667, 0.8333, 0.4247], ["N", 0.0, 0.0, 0.4247], ["N", 0.1667, 0.3333, 0.4247], ["N", 0.3333, 0.6667, 0.4247], ["N", 0.3333, 0.1667, 0.4247], ["N", 0.5, 0.5, 0.4247], ["N", 0.6667, 0.8333, 0.4247], ["N", 0.5, 0.0, 0.4247], ["N", 0.6667, 0.3333, 0.4247], ["N", 0.8333, 0.6667, 0.4247], ["N", 0.8333, 0.1667, 0.4247], ["Ga", 0.0, 0.5, 0.3824], ["Ga", 0.1667, 0.8333, 0.3824], ["Ga", 0.0, 0.0, 0.3824], ["Ga", 0.1667, 0.3333, 0.3824], ["Ga", 0.3333, 0.6667, 0.3824], ["Ga", 0.3333, 0.1667, 0.3824], ["Ga", 0.5, 0.5, 0.3824], ["Ga", 0.6667, 0.8333, 0.3824], ["Ga", 0.5, 0.0, 0.3824], ["Ga", 0.6667, 0.3333, 0.3824], ["Ga", 0.8333, 0.6667, 0.3824], ["Ga", 0.8333, 0.1667, 0.3824], ["N", 0.1667, 0.6667, 0.3685], ["N", 0.3333, 1.0, 0.3685], ["N", 0.1667, 0.1667, 0.3685], ["N", 0.3333, 0.5, 0.3685], ["N", 0.5, 0.8333, 0.3685], ["N", 0.5, 0.3333, 0.3685], ["N", 0.6667, 0.6667, 0.3685], ["N", 0.8333, 1.0, 0.3685], ["N", 0.6667, 0.1667, 0.3685], ["N", 0.8333, 0.5, 0.3685], ["N", 0.0, 0.8333, 0.3685], ["N", 1.0, 0.3333, 0.3685], ["H", 0.3333, 1.0, 0.3465], ["H", 0.1667, 0.1667, 0.3465], ["H", 0.3333, 0.5, 0.3465], ["H", 0.5, 0.8333, 0.3465], ["H", 0.6667, 0.6667, 0.3465], ["H", 0.6667, 0.1667, 0.3465], ["H", 0.8333, 0.5, 0.3465], ["H", 0.0, 0.8333, 0.3465], ["H", 1.0, 0.3333, 0.3465], ["Ga", 0.9988, 0.5025, 0.998], ["Ga", 0.1668, 0.8367, 0.0037], ["Ga", 0.9899, 0.9891, 0.0019], ["Ga", 0.152, 0.3178, 0.999], ["Ga", 0.331, 0.6572, 0.0007], ["Ga", 0.3366, 0.1651, 0.0011], ["Ga", 0.5061, 0.5127, 0.0015], ["Ga", 0.6851, 0.8527, 0.9985], ["Ga", 0.5118, 0.9988, 0.9944], ["Ga", 0.6769, 0.3386, 0.0004], ["Ga", 0.832, 0.668, 0.9991], ["Ga", 0.8183, 0.1561, 0.0001], ["N", 0.1694, 0.6669, 0.0133], ["N", 0.3433, 0.003, 0.0139], ["N", 0.1653, 0.1582, 0.0128], ["N", 0.3236, 0.4873, 0.0135], ["N", 0.4999, 0.8272, 0.0108], ["N", 0.5034, 0.3389, 0.0112], ["N", 0.6716, 0.6765, 0.0148], ["N", 0.8401, 0.0106, 0.0175], ["N", 0.6599, 0.1687, 0.0144], ["N", 0.8386, 0.5065, 0.0144], ["N", 0.9959, 0.8284, 0.0158], ["N", 0.9912, 0.3308, 0.0118], ["Ga", 0.1667, 0.666, 0.0561], ["Ga", 0.3365, 0.001, 0.0559], ["Ga", 0.1661, 0.1652, 0.056], ["Ga", 0.3318, 0.498, 0.0561], ["Ga", 0.5009, 0.8337, 0.0547], ["Ga", 0.5013, 0.3344, 0.0556], ["Ga", 0.6688, 0.6694, 0.0561], ["Ga", 0.8335, 0.001, 0.0578], ["Ga", 0.6652, 0.1662, 0.056], ["Ga", 0.8347, 0.5018, 0.0561], ["Ga", 0.9983, 0.8321, 0.057], ["Ga", 0.9978, 0.3327, 0.0551], ["N", 0.0, 0.5, 0.0701], ["N", 0.1667, 0.8333, 0.0701], ["N", 0.0, 0.0, 0.0701], ["N", 0.1667, 0.3333, 0.0701], ["N", 0.3333, 0.6667, 0.0701], ["N", 0.3333, 0.1667, 0.0701], ["N", 0.5, 0.5, 0.0701], ["N", 0.6667, 0.8333, 0.0701], ["N", 0.5, 0.0, 0.0701], ["N", 0.6667, 0.3333, 0.0701], ["N", 0.8333, 0.6667, 0.0701], ["N", 0.8333, 0.1667, 0.0701], ["Ga", 0.0, 0.5, 0.1124], ["Ga", 0.1667, 0.8333, 0.1124], ["Ga", 0.0, 0.0, 0.1124], ["Ga", 0.1667, 0.3333, 0.1124], ["Ga", 0.3333, 0.6667, 0.1124], ["Ga", 0.3333, 0.1667, 0.1124], ["Ga", 0.5, 0.5, 0.1124], ["Ga", 0.6667, 0.8333, 0.1124], ["Ga", 0.5, 0.0, 0.1124], ["Ga", 0.6667, 0.3333, 0.1124], ["Ga", 0.8333, 0.6667, 0.1124], ["Ga", 0.8333, 0.1667, 0.1124], ["N", 0.1667, 0.6667, 0.1263], ["N", 0.3333, 1.0, 0.1263], ["N", 0.1667, 0.1667, 0.1263], ["N", 0.3333, 0.5, 0.1263], ["N", 0.5, 0.8333, 0.1263], ["N", 0.5, 0.3333, 0.1263], ["N", 0.6667, 0.6667, 0.1263], ["N", 0.8333, 1.0, 0.1263], ["N", 0.6667, 0.1667, 0.1263], ["N", 0.8333, 0.5, 0.1263], ["N", 0.0, 0.8333, 0.1263], ["N", 1.0, 0.3333, 0.1263], ["Ga", 0.1667, 0.6667, 0.1686], ["Ga", 0.3333, 1.0, 0.1686], ["Ga", 0.1667, 0.1667, 0.1686], ["Ga", 0.3333, 0.5, 0.1686], ["Ga", 0.5, 0.8333, 0.1686], ["Ga", 0.5, 0.3333, 0.1686], ["Ga", 0.6667, 0.6667, 0.1686], ["Ga", 0.8333, 1.0, 0.1686], ["Ga", 0.6667, 0.1667, 0.1686], ["Ga", 0.8333, 0.5, 0.1686], ["Ga", 0.0, 0.8333, 0.1686], ["Ga", 1.0, 0.3333, 0.1686], ["N", 0.0, 0.5, 0.1825], ["N", 0.1667, 0.8333, 0.1825], ["N", 0.0, 0.0, 0.1825], ["N", 0.1667, 0.3333, 0.1825], ["N", 0.3333, 0.6667, 0.1825], ["N", 0.3333, 0.1667, 0.1825], ["N", 0.5, 0.5, 0.1825], ["N", 0.6667, 0.8333, 0.1825], ["N", 0.5, 0.0, 0.1825], ["N", 0.6667, 0.3333, 0.1825], ["N", 0.8333, 0.6667, 0.1825], ["N", 0.8333, 0.1667, 0.1825], ["Ga", 0.0, 0.5, 0.2248], ["Ga", 0.1667, 0.8333, 0.2248], ["Ga", 0.0, 0.0, 0.2248], ["Ga", 0.1667, 0.3333, 0.2248], ["Ga", 0.3333, 0.6667, 0.2248], ["Ga", 0.3333, 0.1667, 0.2248], ["Ga", 0.5, 0.5, 0.2248], ["Ga", 0.6667, 0.8333, 0.2248], ["Ga", 0.5, 0.0, 0.2248], ["Ga", 0.6667, 0.3333, 0.2248], ["Ga", 0.8333, 0.6667, 0.2248], ["Ga", 0.8333, 0.1667, 0.2248], ["N", 0.1667, 0.6667, 0.2387], ["N", 0.3333, 1.0, 0.2387], ["N", 0.1667, 0.1667, 0.2387], ["N", 0.3333, 0.5, 0.2387], ["N", 0.5, 0.8333, 0.2387], ["N", 0.5, 0.3333, 0.2387], ["N", 0.6667, 0.6667, 0.2387], ["N", 0.8333, 1.0, 0.2387], ["N", 0.6667, 0.1667, 0.2387], ["N", 0.8333, 0.5, 0.2387], ["N", 0.0, 0.8333, 0.2387], ["N", 1.0, 0.3333, 0.2387], ["H", 0.3333, 1.0, 0.2608], ["H", 0.1667, 0.1667, 0.2608], ["H", 0.3333, 0.5, 0.2608], ["H", 0.5, 0.8333, 0.2608], ["H", 0.6667, 0.6667, 0.2608], ["H", 0.6667, 0.1667, 0.2608], ["H", 0.8333, 0.5, 0.2608], ["H", 0.0, 0.8333, 0.2608], ["H", 1.0, 0.3333, 0.2608], ["Si", 0.8609, 0.9752, 0.6649], ["O", 0.5768, 0.8472, 0.7438], ["Si", 0.1522, 0.554, 0.937], ["O", 0.5524, 0.0744, 0.7264], ["Si", 0.0563, 0.1979, 0.6994], ["N", 0.3596, 0.9208, 0.7575], ["O", 0.665, 0.2906, 0.7716], ["O", 0.2242, 0.9242, 0.9154], ["O", 0.6928, 0.7984, 0.9266], ["O", 0.267, 0.0302, 0.86], ["O", 0.8175, 0.5138, 0.9112], ["O", 0.9876, 0.0336, 0.6419], ["Si", 0.9172, 0.8182, 0.8476], ["O", 0.1181, 0.413, 0.9189], ["O", 0.8636, 0.5411, 0.7943], ["Si", 0.1485, 0.2879, 0.93], ["Si", 0.8132, 0.7045, 0.6756], ["La", 0.6612, 0.0431, 0.92], ["O", 0.2135, 0.6253, 0.6873], ["Si", 0.8285, 0.7982, 0.9432], ["O", 0.6836, 0.124, 0.6807], ["O", 0.7582, 0.0109, 0.8344], ["O", 0.5322, 0.1662, 0.8509], ["O", 0.0896, 0.7044, 0.7633], ["O", 0.315, 0.9987, 0.6985], ["La", 0.9656, 0.1791, 0.8223], ["O", 0.8889, 0.6071, 0.6741], ["Si", 0.6676, 0.8473, 0.839], ["O", 0.8113, 0.23, 0.7337], ["O", 0.7497, 0.3633, 0.9627], ["O", 0.1789, 0.0217, 0.747], ["N", 0.9176, 0.3182, 0.7879], ["Si", 0.6887, 0.2019, 0.7105], ["Si", 0.9195, 0.6471, 0.7662], ["O", 0.4258, 0.9664, 0.9556], ["O", 0.8542, 0.5589, 0.7364], ["Si", 0.9036, 0.4339, 0.81], ["N", 0.6714, 0.5893, 0.6976], ["O", 0.1115, 0.1611, 0.9075], ["O", 0.6497, 0.6039, 0.8895], ["Si", 0.6997, 0.4886, 0.7218], ["O", 0.8729, 0.762, 0.7659], ["O", 0.7443, 0.3623, 0.6444], ["O", 0.4324, 0.5949, 0.6923], ["Si", 0.1239, 0.1308, 0.7575], ["O", 0.225, 0.6908, 0.9164], ["O", 0.4437, 0.63, 0.9117], ["Si", 0.327, 0.3442, 0.7968], ["O", 0.0221, 0.8435, 0.8222], ["O", 0.8497, 0.0564, 0.9011], ["O", 0.9375, 0.4121, 0.6847], ["Si", 0.1864, 0.6797, 0.8361], ["O", 0.5227, 0.5923, 0.9653], ["La", 0.223, 0.0275, 0.8142], ["O", 0.6885, 0.4289, 0.8619], ["O", 0.3027, 0.631, 0.8354], ["Si", 0.2913, 0.2461, 0.6671], ["O", 0.3924, 0.6965, 0.6436], ["Si", 0.4127, 0.0911, 0.8757], ["Si", 0.6001, 0.7109, 0.8987], ["Si", 0.2607, 0.8234, 0.8961], ["O", 0.0363, 0.5417, 0.9587], ["O", 0.8101, 0.7358, 0.6414], ["O", 0.9057, 0.1167, 0.6845], ["O", 0.7187, 0.2258, 0.8902], ["Si", 0.7722, 0.229, 0.7681], ["O", 0.9774, 0.9691, 0.8653], ["O", 0.6909, 0.0285, 0.9715], ["Si", 0.7455, 0.4833, 0.9431], ["O", 0.1331, 0.3628, 0.693], ["O", 0.548, 0.7781, 0.8139], ["O", 0.1661, 0.1496, 0.6888], ["O", 0.1516, 0.8916, 0.9674], ["Si", 0.5142, 0.5187, 0.68], ["O", 0.0996, 0.4684, 0.6406], ["Si", 0.5324, 0.308, 0.7649], ["O", 0.6636, 0.0621, 0.7755], ["Si", 0.5382, 0.9632, 0.7518], ["O", 0.852, 0.8962, 0.9713], ["O", 0.588, 0.4543, 0.748], ["O", 0.5747, 0.4038, 0.9375], ["Si", 0.3213, 0.989, 0.6633], ["O", 0.2579, 0.3217, 0.6418], ["O", 0.0251, 0.1417, 0.7328], ["Si", 0.5891, 0.9721, 0.6664], ["O", 0.3436, 0.1499, 0.9545], ["La", 0.7987, 0.8805, 0.74], ["O", 0.5413, 0.5351, 0.646], ["O", 0.2479, 0.2887, 0.7653], ["Si", 0.2462, 0.7698, 0.7754], ["N", 0.6886, 0.3518, 0.7019], ["O", 0.449, 0.2988, 0.7947], ["O", 0.1944, 0.8602, 0.6476], ["Si", 0.8117, 0.4362, 0.6744], ["O", 0.8062, 0.3195, 0.8353], ["N", 0.7015, 0.9395, 0.647], ["Si", 0.3264, 0.0306, 0.7342], ["O", 0.4249, 0.9511, 0.8883], ["O", 0.4267, 0.1933, 0.7423], ["Si", 0.9687, 0.0161, 0.8989], ["Si", 0.097, 0.4702, 0.6759], ["O", 0.3345, 0.1376, 0.6497], ["O", 0.4032, 0.5104, 0.8001], ["Si", 0.4209, 0.2819, 0.9299], ["Si", 0.4044, 0.5405, 0.9416], ["O", 0.2886, 0.5773, 0.9579], ["O", 0.0839, 0.2427, 0.9621], ["N", 0.328, 0.3674, 0.9324], ["N", 0.8076, 0.6465, 0.9576], ["O", 0.237, 0.8022, 0.8106], ["Si", 0.3765, 0.6903, 0.6779], ["O", 0.7613, 0.7725, 0.8361], ["O", 0.2209, 0.2546, 0.822], ["O", 0.319, 0.6734, 0.7786], ["O", 0.0211, 0.0621, 0.7848], ["O", 0.6021, 0.8098, 0.8726], ["Si", 0.3956, 0.6488, 0.8066], ["Si", 0.7671, 0.5609, 0.8827], ["O", 0.4711, 0.0014, 0.6477], ["O", 0.4208, 0.3518, 0.6869], ["O", 0.1847, 0.751, 0.8661], ["O", 0.4788, 0.8522, 0.6883], ["O", 0.0442, 0.5383, 0.8286], ["Si", 0.2866, 0.9763, 0.9479], ["Si", 0.6917, 0.2836, 0.8609], ["O", 0.4299, 0.2001, 0.9016], ["O", 0.95, 0.8867, 0.9194], ["O", 0.9009, 0.6931, 0.8686], ["N", 0.8565, 0.8613, 0.6904]]}, "structure_after_r2scan": {"lattice_angstrom": [[9.567, 5.524, 0.0], [-9.567, 5.524, 0.0], [0.0, 0.0, 46.207]], "sites_fractional": [["Ga", 0.0084, 0.4944, 0.6089], ["Ga", 0.1666, 0.8332, 0.6079], ["Ga", 0.0005, 0.9995, 0.6045], ["Ga", 0.1714, 0.3338, 0.6092], ["Ga", 0.3356, 0.6667, 0.6068], ["Ga", 0.3336, 0.1692, 0.6059], ["Ga", 0.5011, 0.5051, 0.6086], ["Ga", 0.6675, 0.8387, 0.6098], ["Ga", 0.4962, 0.9995, 0.6049], ["Ga", 0.679, 0.3425, 0.6084], ["Ga", 0.8306, 0.6721, 0.6067], ["Ga", 0.8301, 0.1565, 0.6027], ["N", 0.1681, 0.6672, 0.5943], ["N", 0.3325, 0.0019, 0.593], ["N", 0.1689, 0.1668, 0.5923], ["N", 0.3332, 0.4995, 0.5933], ["N", 0.502, 0.8375, 0.5929], ["N", 0.506, 0.3357, 0.5954], ["N", 0.6629, 0.6712, 0.5928], ["N", 0.8319, 0.9951, 0.5909], ["N", 0.6667, 0.168, 0.5943], ["N", 0.8443, 0.5083, 0.5941], ["N", 0.0033, 0.8333, 0.593], ["N", 0.9985, 0.3244, 0.5935], ["Ga", 0.1669, 0.6669, 0.5517], ["Ga", 0.3324, 0.9999, 0.5507], ["Ga", 0.1669, 0.1672, 0.5507], ["Ga", 0.3336, 0.4997, 0.5515], ["Ga", 0.5011, 0.8333, 0.5511], ["Ga", 0.5012, 0.3346, 0.5519], ["Ga", 0.6657, 0.6678, 0.5513], ["Ga", 0.8324, 0.9979, 0.5498], ["Ga", 0.6662, 0.1672, 0.5508], ["Ga", 0.8359, 0.5023, 0.5517], ["Ga", 0.0005, 0.8328, 0.5511], ["Ga", 0.0011, 0.3329, 0.5509], ["N", 0.0, 0.5, 0.5372], ["N", 0.1667, 0.8333, 0.5372], ["N", 0.0, 0.0, 0.5372], ["N", 0.1667, 0.3333, 0.5372], ["N", 0.3333, 0.6667, 0.5372], ["N", 0.3333, 0.1667, 0.5372], ["N", 0.5, 0.5, 0.5372], ["N", 0.6667, 0.8333, 0.5372], ["N", 0.5, 0.0, 0.5372], ["N", 0.6667, 0.3333, 0.5372], ["N", 0.8333, 0.6667, 0.5372], ["N", 0.8333, 0.1667, 0.5372], ["Ga", 0.0, 0.5, 0.4948], ["Ga", 0.1667, 0.8333, 0.4948], ["Ga", 0.0, 0.0, 0.4948], ["Ga", 0.1667, 0.3333, 0.4948], ["Ga", 0.3333, 0.6667, 0.4948], ["Ga", 0.3333, 0.1667, 0.4948], ["Ga", 0.5, 0.5, 0.4948], ["Ga", 0.6667, 0.8333, 0.4948], ["Ga", 0.5, 0.0, 0.4948], ["Ga", 0.6667, 0.3333, 0.4948], ["Ga", 0.8333, 0.6667, 0.4948], ["Ga", 0.8333, 0.1667, 0.4948], ["N", 0.1667, 0.6667, 0.4809], ["N", 0.3333, 1.0, 0.4809], ["N", 0.1667, 0.1667, 0.4809], ["N", 0.3333, 0.5, 0.4809], ["N", 0.5, 0.8333, 0.4809], ["N", 0.5, 0.3333, 0.4809], ["N", 0.6667, 0.6667, 0.4809], ["N", 0.8333, 1.0, 0.4809], ["N", 0.6667, 0.1667, 0.4809], ["N", 0.8333, 0.5, 0.4809], ["N", 0.0, 0.8333, 0.4809], ["N", 1.0, 0.3333, 0.4809], ["Ga", 0.1667, 0.6667, 0.4386], ["Ga", 0.3333, 1.0, 0.4386], ["Ga", 0.1667, 0.1667, 0.4386], ["Ga", 0.3333, 0.5, 0.4386], ["Ga", 0.5, 0.8333, 0.4386], ["Ga", 0.5, 0.3333, 0.4386], ["Ga", 0.6667, 0.6667, 0.4386], ["Ga", 0.8333, 1.0, 0.4386], ["Ga", 0.6667, 0.1667, 0.4386], ["Ga", 0.8333, 0.5, 0.4386], ["Ga", 0.0, 0.8333, 0.4386], ["Ga", 1.0, 0.3333, 0.4386], ["N", 0.0, 0.5, 0.4247], ["N", 0.1667, 0.8333, 0.4247], ["N", 0.0, 0.0, 0.4247], ["N", 0.1667, 0.3333, 0.4247], ["N", 0.3333, 0.6667, 0.4247], ["N", 0.3333, 0.1667, 0.4247], ["N", 0.5, 0.5, 0.4247], ["N", 0.6667, 0.8333, 0.4247], ["N", 0.5, 0.0, 0.4247], ["N", 0.6667, 0.3333, 0.4247], ["N", 0.8333, 0.6667, 0.4247], ["N", 0.8333, 0.1667, 0.4247], ["Ga", 0.0, 0.5, 0.3824], ["Ga", 0.1667, 0.8333, 0.3824], ["Ga", 0.0, 0.0, 0.3824], ["Ga", 0.1667, 0.3333, 0.3824], ["Ga", 0.3333, 0.6667, 0.3824], ["Ga", 0.3333, 0.1667, 0.3824], ["Ga", 0.5, 0.5, 0.3824], ["Ga", 0.6667, 0.8333, 0.3824], ["Ga", 0.5, 0.0, 0.3824], ["Ga", 0.6667, 0.3333, 0.3824], ["Ga", 0.8333, 0.6667, 0.3824], ["Ga", 0.8333, 0.1667, 0.3824], ["N", 0.1667, 0.6667, 0.3685], ["N", 0.3333, 1.0, 0.3685], ["N", 0.1667, 0.1667, 0.3685], ["N", 0.3333, 0.5, 0.3685], ["N", 0.5, 0.8333, 0.3685], ["N", 0.5, 0.3333, 0.3685], ["N", 0.6667, 0.6667, 0.3685], ["N", 0.8333, 1.0, 0.3685], ["N", 0.6667, 0.1667, 0.3685], ["N", 0.8333, 0.5, 0.3685], ["N", 0.0, 0.8333, 0.3685], ["N", 1.0, 0.3333, 0.3685], ["H", 0.3333, 1.0, 0.3465], ["H", 0.1667, 0.1667, 0.3465], ["H", 0.3333, 0.5, 0.3465], ["H", 0.5, 0.8333, 0.3465], ["H", 0.6667, 0.6667, 0.3465], ["H", 0.6667, 0.1667, 0.3465], ["H", 0.8333, 0.5, 0.3465], ["H", 0.0, 0.8333, 0.3465], ["H", 1.0, 0.3333, 0.3465], ["Ga", 0.9971, 0.5012, 0.9982], ["Ga", 0.1654, 0.8362, 0.0038], ["Ga", 0.9879, 0.9882, 0.0016], ["Ga", 0.15, 0.3169, 0.9991], ["Ga", 0.3294, 0.6562, 0.0008], ["Ga", 0.3352, 0.1644, 0.001], ["Ga", 0.5043, 0.5119, 0.0017], ["Ga", 0.6833, 0.8501, 0.9986], ["Ga", 0.5099, 0.9975, 0.9947], ["Ga", 0.6752, 0.3374, 0.0007], ["Ga", 0.8305, 0.6664, 0.9994], ["Ga", 0.817, 0.155, 0.0001], ["N", 0.1681, 0.6663, 0.0133], ["N", 0.342, 0.0027, 0.014], ["N", 0.164, 0.1574, 0.0127], ["N", 0.3221, 0.4866, 0.0136], ["N", 0.4987, 0.8262, 0.011], ["N", 0.5023, 0.3383, 0.0114], ["N", 0.6703, 0.675, 0.015], ["N", 0.8381, 0.0088, 0.0175], ["N", 0.6587, 0.1674, 0.0146], ["N", 0.8376, 0.5054, 0.0147], ["N", 0.9947, 0.8281, 0.0158], ["N", 0.9898, 0.3297, 0.0121], ["Ga", 0.1665, 0.666, 0.056], ["Ga", 0.3363, 0.0011, 0.0559], ["Ga", 0.1659, 0.1651, 0.0559], ["Ga", 0.3314, 0.4978, 0.0561], ["Ga", 0.5007, 0.8335, 0.0548], ["Ga", 0.501, 0.3342, 0.0556], ["Ga", 0.6687, 0.6692, 0.0563], ["Ga", 0.8334, 0.0009, 0.0578], ["Ga", 0.665, 0.166, 0.0561], ["Ga", 0.8347, 0.5018, 0.0562], ["Ga", 0.998, 0.8321, 0.057], ["Ga", 0.9974, 0.3325, 0.0551], ["N", 0.0, 0.5, 0.0701], ["N", 0.1667, 0.8333, 0.0701], ["N", 0.0, 0.0, 0.0701], ["N", 0.1667, 0.3333, 0.0701], ["N", 0.3333, 0.6667, 0.0701], ["N", 0.3333, 0.1667, 0.0701], ["N", 0.5, 0.5, 0.0701], ["N", 0.6667, 0.8333, 0.0701], ["N", 0.5, 0.0, 0.0701], ["N", 0.6667, 0.3333, 0.0701], ["N", 0.8333, 0.6667, 0.0701], ["N", 0.8333, 0.1667, 0.0701], ["Ga", 0.0, 0.5, 0.1124], ["Ga", 0.1667, 0.8333, 0.1124], ["Ga", 0.0, 0.0, 0.1124], ["Ga", 0.1667, 0.3333, 0.1124], ["Ga", 0.3333, 0.6667, 0.1124], ["Ga", 0.3333, 0.1667, 0.1124], ["Ga", 0.5, 0.5, 0.1124], ["Ga", 0.6667, 0.8333, 0.1124], ["Ga", 0.5, 0.0, 0.1124], ["Ga", 0.6667, 0.3333, 0.1124], ["Ga", 0.8333, 0.6667, 0.1124], ["Ga", 0.8333, 0.1667, 0.1124], ["N", 0.1667, 0.6667, 0.1263], ["N", 0.3333, 1.0, 0.1263], ["N", 0.1667, 0.1667, 0.1263], ["N", 0.3333, 0.5, 0.1263], ["N", 0.5, 0.8333, 0.1263], ["N", 0.5, 0.3333, 0.1263], ["N", 0.6667, 0.6667, 0.1263], ["N", 0.8333, 1.0, 0.1263], ["N", 0.6667, 0.1667, 0.1263], ["N", 0.8333, 0.5, 0.1263], ["N", 0.0, 0.8333, 0.1263], ["N", 1.0, 0.3333, 0.1263], ["Ga", 0.1667, 0.6667, 0.1686], ["Ga", 0.3333, 1.0, 0.1686], ["Ga", 0.1667, 0.1667, 0.1686], ["Ga", 0.3333, 0.5, 0.1686], ["Ga", 0.5, 0.8333, 0.1686], ["Ga", 0.5, 0.3333, 0.1686], ["Ga", 0.6667, 0.6667, 0.1686], ["Ga", 0.8333, 1.0, 0.1686], ["Ga", 0.6667, 0.1667, 0.1686], ["Ga", 0.8333, 0.5, 0.1686], ["Ga", 0.0, 0.8333, 0.1686], ["Ga", 1.0, 0.3333, 0.1686], ["N", 0.0, 0.5, 0.1825], ["N", 0.1667, 0.8333, 0.1825], ["N", 0.0, 0.0, 0.1825], ["N", 0.1667, 0.3333, 0.1825], ["N", 0.3333, 0.6667, 0.1825], ["N", 0.3333, 0.1667, 0.1825], ["N", 0.5, 0.5, 0.1825], ["N", 0.6667, 0.8333, 0.1825], ["N", 0.5, 0.0, 0.1825], ["N", 0.6667, 0.3333, 0.1825], ["N", 0.8333, 0.6667, 0.1825], ["N", 0.8333, 0.1667, 0.1825], ["Ga", 0.0, 0.5, 0.2248], ["Ga", 0.1667, 0.8333, 0.2248], ["Ga", 0.0, 0.0, 0.2248], ["Ga", 0.1667, 0.3333, 0.2248], ["Ga", 0.3333, 0.6667, 0.2248], ["Ga", 0.3333, 0.1667, 0.2248], ["Ga", 0.5, 0.5, 0.2248], ["Ga", 0.6667, 0.8333, 0.2248], ["Ga", 0.5, 0.0, 0.2248], ["Ga", 0.6667, 0.3333, 0.2248], ["Ga", 0.8333, 0.6667, 0.2248], ["Ga", 0.8333, 0.1667, 0.2248], ["N", 0.1667, 0.6667, 0.2387], ["N", 0.3333, 1.0, 0.2387], ["N", 0.1667, 0.1667, 0.2387], ["N", 0.3333, 0.5, 0.2387], ["N", 0.5, 0.8333, 0.2387], ["N", 0.5, 0.3333, 0.2387], ["N", 0.6667, 0.6667, 0.2387], ["N", 0.8333, 1.0, 0.2387], ["N", 0.6667, 0.1667, 0.2387], ["N", 0.8333, 0.5, 0.2387], ["N", 0.0, 0.8333, 0.2387], ["N", 1.0, 0.3333, 0.2387], ["H", 0.3333, 1.0, 0.2608], ["H", 0.1667, 0.1667, 0.2608], ["H", 0.3333, 0.5, 0.2608], ["H", 0.5, 0.8333, 0.2608], ["H", 0.6667, 0.6667, 0.2608], ["H", 0.6667, 0.1667, 0.2608], ["H", 0.8333, 0.5, 0.2608], ["H", 0.0, 0.8333, 0.2608], ["H", 1.0, 0.3333, 0.2608], ["Si", 0.8611, 0.9713, 0.6651], ["O", 0.5685, 0.8364, 0.7437], ["Si", 0.1497, 0.5524, 0.9372], ["O", 0.5516, 0.0683, 0.7264], ["Si", 0.0552, 0.1932, 0.6998], ["N", 0.356, 0.9134, 0.7574], ["O", 0.6582, 0.2793, 0.7731], ["O", 0.2228, 0.9241, 0.9155], ["O", 0.6931, 0.7916, 0.9258], ["O", 0.2692, 0.0318, 0.86], ["O", 0.8117, 0.5092, 0.9115], ["O", 0.9875, 0.0229, 0.6423], ["Si", 0.9165, 0.8163, 0.8485], ["O", 0.1167, 0.4118, 0.9189], ["O", 0.859, 0.531, 0.7958], ["Si", 0.1467, 0.2867, 0.9304], ["Si", 0.8126, 0.7004, 0.6766], ["La", 0.6606, 0.0401, 0.9206], ["O", 0.216, 0.6226, 0.6878], ["Si", 0.828, 0.7955, 0.9432], ["O", 0.6852, 0.1212, 0.6811], ["O", 0.7497, 0.0068, 0.8353], ["O", 0.537, 0.1638, 0.8519], ["O", 0.0858, 0.6962, 0.7649], ["O", 0.3122, 0.9929, 0.6989], ["La", 0.9615, 0.1709, 0.8237], ["O", 0.8909, 0.6056, 0.6764], ["Si", 0.6639, 0.8426, 0.8392], ["O", 0.8092, 0.2268, 0.7345], ["O", 0.748, 0.362, 0.9634], ["O", 0.1753, 0.0147, 0.7477], ["N", 0.9116, 0.3083, 0.7891], ["Si", 0.6879, 0.1976, 0.7109], ["Si", 0.9154, 0.6367, 0.7677], ["O", 0.4231, 0.9642, 0.956], ["O", 0.8508, 0.548, 0.738], ["Si", 0.9038, 0.4267, 0.8112], ["N", 0.6709, 0.5848, 0.6988], ["O", 0.1122, 0.1602, 0.9081], ["O", 0.6384, 0.5914, 0.8891], ["Si", 0.6985, 0.4819, 0.7227], ["O", 0.8679, 0.7509, 0.7675], ["O", 0.7554, 0.3658, 0.6445], ["O", 0.4341, 0.5922, 0.6922], ["Si", 0.1167, 0.1215, 0.7578], ["O", 0.2226, 0.6911, 0.9173], ["O", 0.4407, 0.6286, 0.9123], ["Si", 0.3215, 0.3364, 0.7969], ["O", 0.021, 0.8367, 0.8234], ["O", 0.8504, 0.0534, 0.9022], ["O", 0.94, 0.4111, 0.6863], ["Si", 0.1881, 0.6768, 0.8365], ["O", 0.5209, 0.5937, 0.9659], ["La", 0.2193, 0.0218, 0.8141], ["O", 0.6924, 0.4272, 0.8613], ["O", 0.3058, 0.6298, 0.8362], ["Si", 0.2902, 0.2424, 0.6678], ["O", 0.3938, 0.6939, 0.6437], ["Si", 0.4138, 0.0908, 0.876], ["Si", 0.5954, 0.7036, 0.8985], ["Si", 0.2589, 0.8223, 0.8964], ["O", 0.033, 0.5378, 0.959], ["O", 0.8079, 0.7259, 0.6423], ["O", 0.9089, 0.1168, 0.6834], ["O", 0.7174, 0.2275, 0.8925], ["Si", 0.7681, 0.2209, 0.7689], ["O", 0.9776, 0.9682, 0.8659], ["O", 0.6897, 0.028, 0.9715], ["Si", 0.7426, 0.4804, 0.9435], ["O", 0.1337, 0.3592, 0.6942], ["O", 0.5481, 0.7704, 0.8135], ["O", 0.1647, 0.1443, 0.6893], ["O", 0.1501, 0.8896, 0.9674], ["Si", 0.5144, 0.5134, 0.6808], ["O", 0.0978, 0.465, 0.6415], ["Si", 0.5283, 0.2995, 0.7655], ["O", 0.6608, 0.0523, 0.7752], ["Si", 0.5347, 0.9556, 0.7517], ["O", 0.8482, 0.8932, 0.9713], ["O", 0.5851, 0.4457, 0.7487], ["O", 0.5716, 0.4013, 0.9386], ["Si", 0.3207, 0.9861, 0.6637], ["O", 0.2548, 0.3167, 0.6426], ["O", 0.0194, 0.1328, 0.7329], ["Si", 0.5902, 0.9705, 0.6665], ["O", 0.3418, 0.148, 0.9548], ["La", 0.7885, 0.8639, 0.7412], ["O", 0.5407, 0.5247, 0.6467], ["O", 0.2408, 0.2791, 0.7658], ["Si", 0.2439, 0.7639, 0.7761], ["N", 0.688, 0.3472, 0.702], ["O", 0.4429, 0.2905, 0.795], ["O", 0.1953, 0.8577, 0.6477], ["Si", 0.815, 0.4348, 0.6755], ["O", 0.8158, 0.3163, 0.8381], ["N", 0.7031, 0.9394, 0.6468], ["Si", 0.3219, 0.0232, 0.7346], ["O", 0.4232, 0.9495, 0.8888], ["O", 0.4238, 0.1854, 0.7427], ["Si", 0.9701, 0.0145, 0.8996], ["Si", 0.0982, 0.467, 0.6769], ["O", 0.3346, 0.135, 0.6502], ["O", 0.3973, 0.5023, 0.8001], ["Si", 0.4186, 0.2803, 0.9303], ["Si", 0.4022, 0.5396, 0.9421], ["O", 0.2855, 0.5754, 0.9582], ["O", 0.0796, 0.2408, 0.9623], ["N", 0.3259, 0.3661, 0.9334], ["N", 0.8064, 0.644, 0.958], ["O", 0.2389, 0.8002, 0.8112], ["Si", 0.3784, 0.6875, 0.678], ["O", 0.7627, 0.7736, 0.8364], ["O", 0.216, 0.2475, 0.8223], ["O", 0.3154, 0.6667, 0.7792], ["O", 0.0144, 0.0525, 0.785], ["O", 0.5963, 0.8014, 0.8723], ["Si", 0.3937, 0.6428, 0.8069], ["Si", 0.7622, 0.5564, 0.8829], ["O", 0.4712, 0.9999, 0.6482], ["O", 0.4184, 0.3471, 0.6881], ["O", 0.1834, 0.747, 0.8665], ["O", 0.4808, 0.8496, 0.6882], ["O", 0.048, 0.535, 0.8283], ["Si", 0.2848, 0.9747, 0.948], ["Si", 0.695, 0.2814, 0.8622], ["O", 0.4295, 0.1998, 0.9019], ["O", 0.9528, 0.8868, 0.9203], ["O", 0.8967, 0.6935, 0.8705], ["N", 0.8536, 0.8574, 0.6909]]}, "definitions": "The barrier for holes is the channel's valence edge less the insulator's, and that for electrons is the insulator's conduction edge less the channel's. By our own rule, the glass's valence edge passes over one filled level for every 20 anions, which in oxides usually puts it 0.2 to 0.7 eV under the highest, and with nitrogen can put it further. Its conduction edge passes over up to as many empty levels that are spread over fewer than ten atoms.", "run_times": ["r²SCAN and HSE06 on the channel's crystal (4 atoms): 11 s on 16 vCPUs (Intel Xeon).", "melt, quench and vibrations of the glass with PET-MAD, 6 runs (114 atoms): 1,972 to 2,677 s each on 4 vCPUs (AMD EPYC).", "r²SCAN relaxation of the glass in the DFT code, 6 runs (114 atoms): 191 to 504 s each on 16 vCPUs (Intel Xeon).", "levels of the glass in the DFT code, once with HSE06 and twice with dielectric-dependent PBE0, 6 runs (114 atoms): 348 to 663 s each on 16 vCPUs (Intel Xeon).", "melt and quench of the insulator on the channel with PET-MAD, 10 runs (297 atoms): 982 to 4,004 s each on 16 vCPUs (AMD EPYC).", "r²SCAN relaxation of the stack in the DFT code, 10 runs (387 atoms): 355 to 2,331 s each on 16 vCPUs (Intel Xeon)."]}